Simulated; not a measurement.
{"formula": "Sn2O(C4O4)·H2O", "space_group": "C2/m", "property": "lattice thermal conductivity", "of": {"temperature_K": 600}, "method": {"name": "the phonons' Boltzmann equation with three-phonon, four-phonon and isotope scattering, and wave-like tunnelling between branches, on forces from r²SCAN+rVV10", "program": "The DFT code, phono3py 4.13 and FourPhonon 1.3, with our own scripts for the force constants", "known_error": "In our tests near 300 K, some in PBEsol, crystals that were too anharmonic for this method or had imaginary modes came out at 0.3 to 4 times the measured value."}, "notes": ["An element's sites are numbered in the order in which the structure lists them.", "Wavevectors q are in the reciprocal axes of the conventional cell.", "The values leave out spin–orbit coupling.", "The remaining notes are on the crystal's structure and ground state.", "The gap in r²SCAN+rVV10 is typically 20 to 30% too narrow, by our tests."], "caution": "Some of these results are doubtful; see the notes after them.", "structure": {"cell": {"a": 12.431, "b": 7.805, "c": 8.211, "beta": 120.61}, "sites": [["Sn", "4g", 0, 0.2129, 0], ["Sn", "4i", 0.3091, 0, 0.1587], ["H", "8j", 0.1193, 0.3966, 0.46], ["C", "8j", 0.1163, 0.0936, 0.4726], ["C", "8j", 0.1834, 0.0935, 0.6798], ["O", "4i", 0.1179, 0, 0.0463], ["O", "4i", 0.3448, 0, 0.4594], ["O", "8j", 0.0755, 0.2088, 0.3491], ["O", "8j", 0.2264, 0.2039, 0.8085]], "relaxed_in": "r²SCAN+rVV10", "starting_structure": "a measured one from the Crystallography Open Database"}, "values": {"conductivity_W_per_m_K": null}, "ground_state": {"method": "r²SCAN+rVV10", "program": "dft", "energy_above_hull_meV_per_atom": 324, "magnetic_order": "none"}, "notes_on_the_results": {"notes": ["The conductivity isn't settled, since the calculation gives its phonons a mean width of 23.5% of their frequencies, counting none as over 100%, which is too wide for the method, whose limit is 8%. That width may be the method's error, since the crystal has stiff bonds, with phonons up to 3194 cm⁻¹, and where such bonds swing, as in a molecular ion, this method can overstate four-phonon scattering. Without four-phonon scattering, whose calculated rates are unsure once they are so high, the mean width would be 6.3%. The fitted force constants give no imaginary phonon.", "Much of the heat would pass by tunnelling between modes, which this method overestimates in a crystal of weakly bound layers, chains or molecules. The solution itself came to 1.29 W/(m K), as a mean over directions. That and the figures below may be far off, and count as no values. In our tests, crystals that were too anharmonic mostly came out at 0.4 to 0.9 times their measured conductivities, but CuI at 4 times. The force constants were fitted to the forces in 70 randomly displaced supercells, with Born charges found by perturbation theory with r²SCAN.", "By direction, the solution came to 0.38 W/(m K) along a, 2.01 along b and 1.17 along c, and its principal values are 0.38, 1.49 and 2.01. The lowest lies 2° from a. The lowest isn't settled, since much of it is tunnelling between modes, which this method overestimates across weakly bound layers or chains.", "The heat capacity is 2.63 MJ/(m³ K). In displacements as large as classical thermal motion's, the cubic forces are 21% of the harmonic ones. The strongest bonds set that figure, which says little of a loosely held atom. Over all the modes, most of which carry little heat, the phonons' widths are on average 23.5% of their frequencies, and would be 6.3% without four-phonon scattering. Four-phonon collisions make 37% of the scattering of those that carry the heat.", "Half of the heat is carried by phonons below 40 cm⁻¹, and nine tenths below 345, in a spectrum that reaches 3194 and whose widest gap runs from 1821 to 3141. Half is carried by free paths of over 3.1 nm, in modes that hold 0.67% of the heat capacity. Half is carried by phonons that are faster than 1.9 km/s, and half by those that live longer than 1.5 ps. These medians follow whichever modes still carry the heat, so more scattering can raise them.", "By frequency, in steps of 50 cm⁻¹ from zero, the shares of the heat are 65, 11, 3, 4, 4, 1, 3, 3 and 1%, with 5% above 450. By branch, counted from the lowest at each wavevector, the first 6 carry 23, 25, 20, 4, 1 and 0%, and the other 78 together 27%.", "These are the 8 modes with the largest shares of the heat on this mesh of 210 wavevectors, each with its number of equivalent wavevectors, its frequency, speed and lifetime, and their joint share: branch 1 at q = (1/3, 0, −1/5), ×2, 18 cm⁻¹, 1.8 km/s, 13 ps, 3.6%; branch 3 at q = (1/3, 1/7, −1/5), ×4, 40 cm⁻¹, 4.1 km/s, 1.5 ps, 3.4%; branch 2 at q = (0, 0, 1/5), ×2, 22 cm⁻¹, 2.5 km/s, 6.6 ps, 3.4%; branch 2 at q = (0, 1/7, 0), ×2, 14 cm⁻¹, 2.5 km/s, 11 ps, 3.3%; branch 3 at q = (1/3, 0, −1/5), ×2, 28 cm⁻¹, 3.0 km/s, 4.1 ps, 3.0%; branch 3 at q = (1/3, 1/7, 0), ×4, 42 cm⁻¹, 3.7 km/s, 1.6 ps, 2.9%; branch 1 at q = (1/3, 1/7, 0), ×4, 24 cm⁻¹, 2.2 km/s, 4.1 ps, 2.8%; branch 1 at q = (1/3, 0, 0), ×2, 18 cm⁻¹, 1.7 km/s, 10 ps, 2.5%. The modes nearest Γ also stand for the longer waves that the mesh misses, so their shares, and those of the lowest frequencies, depend on the mesh. The four-phonon rates are sampled at random, so the lifetime and share of a mode that is scattered mostly that way can be far off.", "It would be 18% higher without four-phonon scattering, the same with one isotope of each element, and the same by relaxation times, which treat every collision as resisting the flow. Tunnelling between modes gives 78% of it, or 1.0 W/(m K), which is left out of the shares of the heat above. Our own correction for the longest sound waves, which phono3py's mesh samples poorly, gives 4% of the conductivity. In grains of 100 nm, whose walls scatter every phonon, it is 1.28 W/(m K), or 99% as much. That includes 1.0 W/(m K) of tunnelling, which was calculated again with the walls' scattering added to the modes' widths. Of the heat in those grains, tunnelling aside, half is carried below 41 cm⁻¹ and nine tenths below 349, and the lowest three branches carry 66%. Tunnelling isn't calculated again for the mean values without four-phonon scattering and with one isotope of each element, but is held at 1.0 W/(m K).", "By the fitted force constants, the lowest optical mode at Γ is 46 cm⁻¹, with 74% of its kinetic energy on Sn (37% on Sn2 and 37% on Sn1) and 17% on O; and the lowest mode of the waves that double the cell, at q = (0, 0, 1/2), is 23 cm⁻¹, moving the atoms mostly along a, with 74% of its kinetic energy on Sn (42% on Sn1 and 32% on Sn2) and 24% on O. Under 40 cm⁻¹ the fit can be off by tens of cm⁻¹, and can hide a weak instability. A mode can be low because its atoms are heavy, so these shares needn't show which atom is held most loosely.", "At 600 K its phonons are strongly damped. Heat then also shifts their frequencies, which is left out, and can change the value by a third or more. The widths and the four-phonon share may be too high, and the conductivity too low, since the crystal has stiff bonds, with phonons up to 3194 cm⁻¹, and where such bonds swing, as in a molecular ion, this method can overstate four-phonon scattering. Hydrogen's zero-point motion is large, and its effect on the force constants is left out. In our test, r²SCAN gave LiH 1.5 times its measured conductivity, and NaH 3 times a pressed pellet's.", "A separate calculation of its harmonic spectrum, by frozen waves, found no imaginary mode at its own wavevectors."]}, "run_times": {"this_property": ["Drawing of randomly displaced supercells: 3 s on 4 vCPUs (AMD EPYC).", "r²SCAN+rVV10 single point, 74 runs: from 8 s (112 atoms, 2 k-points) to 44 s (140 atoms, 6 k-points) on 16 vCPUs (Intel Xeon), summing to 23 min.", "r²SCAN DFPT permittivity and Born charges with their ground state (28 atoms, 48 k-points, further k-points of its own for the field's response): 30 s on 16 vCPUs (Intel Xeon).", "phono3py and FourPhonon, phonon Boltzmann transport with three-phonon scattering and randomly sampled four-phonon processes, after a fit of force constants to given forces (28 atoms, 210 three-phonon q-points): 7.9 min on 16 vCPUs (Intel Xeon).", "Together these used 8.3 vCPU-hours."]}}